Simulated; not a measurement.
{"formula": "Li5AmO5", "space_group": "C2/m", "property": "effective masses", "method": {"name": "r²SCAN without spin–orbit coupling or phonons, as the bare bands' conductivity masses, averaged over each edge's carriers at 300 K", "program": "The DFT code and BoltzTraP2 26.3.1"}, "notes": ["A carrier's mass is the harmonic mean over directions.", "The distance to the next band is the least at one k-point, among the states within 0.1 eV of the edge.", "The masses are averaged over magnetic domains.", "The moments are held in their order, which a real crystal may have lost at 300 K. Another order, even of nearly the same energy, can halve or double a heavy mass.", "Values are capped at 50 mₑ. A heavier mass is only rough, and the interpolation's noise can make it far too light.", "In reality an actinide's 5f bands are much changed by spin–orbit coupling and by correlation, which are left out, so the figures for any edge that is made of them are only a rough guide.", "The remaining notes are on the crystal's structure and ground state.", "Nearly all the compounds of Am from which the hull is built are copies of like elements' compounds, so a missing competing phase is likelier than usual.", "A partly filled 5f shell has several states in r²SCAN, and a calculation can end in one that is up to 0.1 eV per atom above the lowest, with another gap and another ranking of the magnetic orders. In our tests against measurement, r²SCAN bound trivalent americium too weakly, by about 0.8 eV for each Am atom, and tetravalent by 0.4. So it can make americium divalent where it really isn't.", "r²SCAN puts the filled 5f levels of americium too high and the empty ones too low, so the real gap may be much wider than r²SCAN's, as it was by 1.5 to 2 eV in our tests of three dioxides.", "r²SCAN can choose the wrong magnetic order, or give one to a crystal that really has none."], "caution": "Some of these results are doubtful; see the notes after them.", "structure": {"cell": {"a": 9.91, "b": 4.271, "c": 5.983, "beta": 110.55}, "sites": [["Li", "2a", 0, 0, 0], ["Li", "4i", 0.2871, 0, 0.1593], ["Li", "4i", 0.3119, 0, 0.6385], ["Am", "2c", 0, 0, 0.5], ["O", "2d", 0, 0.5, 0.5], ["O", "4i", 0.1491, 0, 0.3193], ["O", "4i", 0.1689, 0, 0.8247]], "relaxed_in": "r²SCAN", "starting_structure": "a guess, made by putting other elements into another crystal's structure, with its cell estimated from like compounds, by learned potentials and a fit to DFT's volumes"}, "values": {"electron_mass_mₑ": 5.3, "electron_masses_by_direction_mₑ": {"along b": 2.0, "at 10° from the normal to the ab plane": 19, "at 10° from a": "over 50"}, "electron_density_of_states_mass_mₑ": 7.9, "effective_density_of_conduction_states_at_300_K_per_cm3": 5.6e+20, "distance_to_the_next_conduction_band_of_its_spin_eV": 0.21, "hole_mass_mₑ": 10, "hole_masses_by_direction_mₑ": {"at 15° from the normal to the bc plane": 5.3, "at 15° from c": 17, "along b": 25}, "hole_density_of_states_mass_mₑ": 11, "effective_density_of_valence_states_at_300_K_per_cm3": 9.2e+20, "distance_to_the_next_valence_band_of_its_spin_eV": 0.09}, "ground_state": {"method": "r²SCAN", "program": "dft", "energy_above_hull_meV_per_atom": 11, "magnetic_order": "antiferromagnetic"}, "notes_on_the_results": {"notes": ["Electrons: 2.03 mₑ along b, 18.9 at 10° from the normal to the ab plane and 68 at 10° from a, with a harmonic mean of 5.34. Their density-of-states mass, with all bands and valleys, is 7.93 mₑ. At the edge's own wavevector, the next band of its spin lies 0.44 eV higher. Among the states within 0.1 eV of the edge, that vertical distance falls to about 0.21 eV.", "The gap of these bands, 1.35 eV, is well under HSE06's, 3.13, so their edges may be other states than the real ones, or have other shapes.", "The magnetic cell is twice as large as the crystal's primitive cell. That folds the bands, so the next band can be the same one, brought from another wavevector.", "The remaining notes are on the crystal's structure and ground state.", "The ground state's moments on americium are the spins alone, without the orbital moments that spin–orbit coupling brings. The real moments on americium, and their order, may be quite different, or they may vanish."], "on_the_method": {"known_error": "We have no test on magnets or on bands as narrow as its electrons' and holes', whose masses depend strongly on the functional, and whose real carriers often hop as small polarons."}}, "run_times": {"this_property": ["r²SCAN single point with band energies, 5 runs (22 atoms, 168 k-points, spin-polarised): from 37 s (bands at 300 k-points) to 89 s (bands at 267 k-points) on 16 vCPUs, summing to 5.7 min.", "BoltzTraP2, band interpolation and Boltzmann transport (22 atoms, 14 bands, 641 irreducible k-points): 13 s on 4 vCPUs (Intel Xeon).", "Together these used 91 vCPU-minutes."]}}